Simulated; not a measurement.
{"formula": "BaCu2Sb2Se6", "space_group": "P-1", "property": "refractive index and optical absorption", "method": {"name": "r²SCAN+rVV10 by independent particles, moved to HSE06's gap, without excitons, local fields, phonons or spin–orbit coupling", "program": "dft", "known_error": "In our tests on 54 crystals with direct gaps over 1.2 eV, it missed the refractive index measured below the gap by 3% on average, while Abbe numbers were about a quarter too high, and absorption near the edge was often only half the measured."}, "notes": ["If p, d or f levels of Sb form a band edge, spin–orbit coupling mixes them, which can brighten a weak or forbidden transition, though not one that parity forbids, and can shrink the spread between polarisations.", "The onsets share the error of HSE06's gap. In our tests on 80 compounds of Cu or Ag, HSE06 missed the measured gap by 0.35 eV on average, and was usually too narrow.", "Coordinates of k are in the reciprocal axes of the conventional cell.", "The remaining notes are on the crystal's structure and ground state.", "r²SCAN+rVV10 puts Cu's and Ag's filled d levels too high, so such a compound's gap is typically 0.6 to 1.1 eV too narrow, and can close."], "values": {"refractive_index_at_long_wavelengths": 3.3, "electronic_permittivity": 10.9, "refractive_index_at_589_nm": 3.44, "refractive_index_at_589_nm_by_polarisation": {"at 48° from c": 3.17, "at 29° from a": 3.69, "at 29° from b": 3.67}, "birefringence_at_long_wavelengths": 0.668, "birefringence_at_589_nm": 0.529, "abbe_number": null, "onset_of_direct_absorption_at_1_per_μm_eV": 1.02, "onset_above_band_gap_eV": 0.12, "onset_of_direct_absorption_at_10_per_μm_eV": 1.56, "direct_absorption_at_589_nm_per_μm": 25, "efficiency_of_an_ideal_solar_cell_0.5_μm_thick_by_direct_absorption_percent": 25.7}, "structure": {"cell": {"a": 6.063, "b": 7.335, "c": 8.585, "alpha": 77.52, "beta": 72.88, "gamma": 65.78}, "sites": [["Ba", "1a", 0, 0, 0], ["Cu", "2i", 0.4327, 0.1988, 0.6727], ["Sb", "2i", 0.1229, 0.2144, 0.4545], ["Se", "2i", -0.0046, 0.3812, 0.7242], ["Se", "2i", 0.2823, 0.8043, 0.5903], ["Se", "2i", 0.4087, 0.0748, 0.1321]], "relaxed_in": "r²SCAN+rVV10", "starting_structure": "a calculated one from the Alexandria database"}, "ground_state": {"method": "r²SCAN+rVV10", "program": "dft", "energy_above_hull_meV_per_atom": 150, "magnetic_order": "none"}, "notes_on_the_results": {"notes": ["Every transition is moved up by 0.36 eV, which makes the least direct gap 1.00 eV, as in HSE06. The band gap in HSE06 is 0.90 eV, and without phonons nothing is absorbed between the two.", "The transition across r²SCAN+rVV10's least direct gap, at a point near k = (0.5, 0.39, 0.51), is weak: its Kane energy 2|p|²/m is 0.41 eV, as a mean over polarisations. The first transition at that point whose mean Kane energy is 1 eV or more lies 1.25 eV higher.", "Some polarisation reaches 1 per μm at 1.00 eV, and at 1.37 eV all of them do, a spread of 0.37 eV. The first polarisation lies at 26° from a and the last at 47° from c, 86° apart.", "Up to 8 eV, the mean ε₂, smoothed by 0.1 eV, has a peak of 12 at 2.9 eV.", "Light of 589 nm lies above the direct gap, so the index there is the real part of a complex one, which we haven't tested and which can change fast with the wavelength. The mean index doesn't rise from 656 nm to 486, where it is 3.75 and 3.43, so it has no Abbe number.", "Sunlight (AM1.5G) offers 52.1 mA/cm² above the band gap of 0.90 eV, of which a film 500 nm thick on a mirror, with no reflection at its front, absorbs 45.9 by direct transitions. With only the radiative loss of a perfect absorber with that gap, a film's efficiency would be 25.7%."]}, "run_times": {"this_property": ["HSE06 single point with band energies (11 atoms, 60 k-points, bands at 11 k-points): 33 s on 32 vCPUs (AMD EPYC).", "HSE06 single point (11 atoms, 60 k-points): 26 s on 32 vCPUs (AMD EPYC).", "r²SCAN+rVV10 single point with independent-particle optics (11 atoms, 120 k-points, 151 bands, k·p interpolation between the k-points): 44 s on 16 vCPUs (AMD EPYC).", "r²SCAN+rVV10 single point with independent-particle optics (11 atoms, 120 k-points, 1 k-point for the optics, 23 empty bands): 40 s on 16 vCPUs (AMD EPYC).", "Together these used 54 vCPU-minutes."]}}